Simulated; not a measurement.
{"formula": "Cs2U2O7", "space_group": "C2/m", "property": "infrared spectrum", "method": {"name": "r²SCAN, from the harmonic vibrations at Γ and the Born charges", "program": "dft", "known_error": "In our tests of r²SCAN on 200 measured infrared and Raman lines of 41 crystals, half of the frequencies were within 1.6% and nine in ten within 7%, soft ones worst, but no intensity was compared with a measurement."}, "notes": ["By symmetry, the optical modes are 10Ag + 5Bg, seen in Raman spectra alone; and 5Au + 10Bu, seen in infrared spectra alone.", "Only a few kinds of bond are examined in naming a mode's motion, so it may also stretch others.", "The lines are at their harmonic, transverse frequencies. Stability away from Γ wasn't calculated. Intensities are areas, averaged over directions and for a mole of the formula as it's written. A relative one has the largest as 100, and is null where symmetry forbids the line. Brackets give the direction of the field that is absorbed. Only the main shares of the kinetic energy are given.", "In our test on UO₂F₂, two programs' U–O stretches differed by 5 to 7%.", "The values leave out spin–orbit coupling.", "The remaining notes are on the crystal's structure and ground state.", "Where empty 5f levels set the gap, that in r²SCAN can be far narrower than a hybrid functional's, and we haven't tested it against measurement.", "With spin–orbit coupling a gap in r²SCAN is usually too narrow, so it needn't be nearer the real one than the gap without."], "caution": "Some of these results are doubtful; see the notes after them.", "values": {"infrared_active_lines": 15, "strongest_line_cm-1": 392, "its_intensity_km_per_mol": 2531, "total_intensity_km_per_mol": 10015, "highest_polar_longitudinal_frequency_cm-1": 874, "lines": [{"frequency_cm-1": 43, "symmetry": "Bg", "relative_intensity": null, "raman_active": true, "kinetic_energy": "Cs 98%"}, {"frequency_cm-1": 50, "symmetry": "Au (∥ b)", "relative_intensity": 1, "raman_active": false, "kinetic_energy": "Cs 63%, U 23%"}, {"frequency_cm-1": 56, "symmetry": "Ag", "relative_intensity": null, "raman_active": true, "kinetic_energy": "Cs 98%"}, {"frequency_cm-1": 58, "symmetry": "Bu (⊥ b)", "relative_intensity": 0, "raman_active": false, "kinetic_energy": "Cs 66%, U 26%"}, {"frequency_cm-1": 72, "symmetry": "Bu (⊥ b)", "relative_intensity": 3, "raman_active": false, "kinetic_energy": "Cs 67%, U 22%"}, {"frequency_cm-1": 77, "symmetry": "Ag", "relative_intensity": null, "raman_active": true, "kinetic_energy": "Cs 52%, U 42%"}, {"frequency_cm-1": 105, "symmetry": "Ag", "relative_intensity": null, "raman_active": true, "kinetic_energy": "Cs 48%, U 43%"}, {"frequency_cm-1": 108, "symmetry": "Bg", "relative_intensity": null, "raman_active": true, "kinetic_energy": "U 84%"}, {"frequency_cm-1": 110, "symmetry": "Au (∥ b)", "relative_intensity": 0, "raman_active": false, "kinetic_energy": "O 90%"}, {"frequency_cm-1": 121, "symmetry": "Bu (⊥ b)", "relative_intensity": 0, "raman_active": false, "kinetic_energy": "O 95%"}, {"frequency_cm-1": 171, "symmetry": "Ag", "relative_intensity": null, "raman_active": true, "kinetic_energy": "U 67%, O 32%"}, {"frequency_cm-1": 201, "symmetry": "Bg", "relative_intensity": null, "raman_active": true, "kinetic_energy": "O 99%"}, {"frequency_cm-1": 205, "symmetry": "Au (∥ b)", "relative_intensity": 0, "raman_active": false, "kinetic_energy": "O 100%"}, {"frequency_cm-1": 219, "symmetry": "Ag", "relative_intensity": null, "raman_active": true, "kinetic_energy": "O 91%"}, {"frequency_cm-1": 245, "symmetry": "Bu (⊥ b)", "relative_intensity": 84, "raman_active": false, "kinetic_energy": "O 84%, U 16%"}, {"frequency_cm-1": 247, "symmetry": "Au (∥ b)", "relative_intensity": 19, "raman_active": false, "kinetic_energy": "O 88%"}, {"frequency_cm-1": 248, "symmetry": "Bg", "relative_intensity": null, "raman_active": true, "kinetic_energy": "O 85%"}, {"frequency_cm-1": 257, "symmetry": "Ag", "relative_intensity": null, "raman_active": true, "kinetic_energy": "O 96%"}, {"frequency_cm-1": 287, "symmetry": "Ag", "relative_intensity": null, "raman_active": true, "kinetic_energy": "O 87%"}, {"frequency_cm-1": 290, "symmetry": "Bu (⊥ b)", "relative_intensity": 54, "raman_active": false, "kinetic_energy": "O 99%"}, {"frequency_cm-1": 294, "symmetry": "Bu (⊥ b)", "relative_intensity": 1, "raman_active": false, "kinetic_energy": "O 92%"}, {"frequency_cm-1": 344, "symmetry": "Bu (⊥ b)", "relative_intensity": 1, "raman_active": false, "kinetic_energy": "O 100%"}, {"frequency_cm-1": 358, "symmetry": "Ag", "relative_intensity": null, "raman_active": true, "kinetic_energy": "O 92%"}, {"frequency_cm-1": 392, "symmetry": "Au (∥ b)", "relative_intensity": 100, "raman_active": false, "kinetic_energy": "O 95%"}, {"frequency_cm-1": 441, "symmetry": "Bg", "relative_intensity": null, "raman_active": true, "kinetic_energy": "O 100%"}, {"frequency_cm-1": 505, "symmetry": "Bu (⊥ b)", "relative_intensity": 27, "raman_active": false, "kinetic_energy": "O 100%", "motion": "stretches U–O"}, {"frequency_cm-1": 744, "symmetry": "Bu (⊥ b)", "relative_intensity": 9, "raman_active": false, "kinetic_energy": "O 100%", "motion": "stretches U–O"}, {"frequency_cm-1": 767, "symmetry": "Bu (⊥ b)", "relative_intensity": 95, "raman_active": false, "kinetic_energy": "O 87%", "motion": "stretches U–O"}, {"frequency_cm-1": 768, "symmetry": "Ag", "relative_intensity": null, "raman_active": true, "kinetic_energy": "O 93%", "motion": "stretches U–O"}, {"frequency_cm-1": 771, "symmetry": "Ag", "relative_intensity": null, "raman_active": true, "kinetic_energy": "O 94%", "motion": "stretches U–O"}]}, "structure": {"cell": {"a": 14.574, "b": 4.338, "c": 7.552, "beta": 113.6}, "sites": [["Cs", "4i", 0.3977, 0, 0.5846], ["U", "4i", 0.1473, 0, 0.9917], ["O", "2a", 0, 0, 0], ["O", "4i", 0.089, 0, 0.7241], ["O", "4i", 0.1997, 0, 0.2591], ["O", "4i", 0.3094, 0, 0.0044]], "relaxed_in": "r²SCAN", "starting_structure": "a calculated one from the Materials Project"}, "ground_state": {"method": "r²SCAN", "program": "dft", "energy_above_hull_meV_per_atom": 7, "magnetic_order": "none"}, "notes_on_the_results": {"notes": ["The second strongest line, at 767 cm⁻¹, is 95% as strong as the strongest, so a small error could make them change places.", "The Born charges, as means over directions and each element's atoms, are 1.42 for Cs, 5.98 for U and −2.12 for O. A line's dipole needn't follow from the mean Born charges, since their principal values run from −6.52 to −0.51 for O.", "The remaining notes are on the crystal's structure and ground state.", "The crystal lies 7 meV per atom above another structure of this formula, one built by analogy with a form of Ba₂U₂O₇, in space group Imma."]}, "run_times": {"this_property": ["r²SCAN DFPT Γ-point phonons, permittivity and Born charges with their ground state (11 atoms, 72 k-points, 288-point k-mesh for the field's response in a reduced basis, 480-point k-mesh for the sum of the electric susceptibility): 6.7 min on 16 vCPUs (AMD EPYC)."]}}